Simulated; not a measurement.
{"material": "CoAl(110) on AlN(10−10) (wurtzite structure)", "family": "metal films on covalent crystals", "design": {"metal": "CoAl(110)", "substrate": "AlN(10-10)"}, "interface": "CoAl(110) on AlN(10−10) (wurtzite structure)", "metal_structure": "caesium chloride", "model": "A clean film on a clean face, at 0 K. It is strained to a common cell with at least six of its atoms to a layer, and never to a smaller one or a multiple of that, even where the two lattices match, so it usually meets the face at many different sites. The work of adhesion is the work to part them, or twice the metal's surface energy if that is less. The contact angle follows from it by the Young–Dupré equation.", "method": "r²SCAN+rVV10 with PAW at 450 eV, in the DFT code. The learned potential PET-MAD searched for the face's reconstruction and the film's placing, and DFT relaxed the lowest that it found, with the ceramic's lower half held and the film's outer layers rigid. There is no dipole correction. Each material's crystal and surface energy, and an insulator's band edges, were calculated once beforehand, and aren't among this design's timed runs.", "check_against_measurements": {"summary": "This method failed its check. The work of adhesion was compared with published wetting, mostly read at second hand. Nearly all is of liquid drops, whose works were divided by 0.78, the median ratio of the liquids' measured tensions to the calculated surface energies. On 27 pairs, changes were 0.65 J/m² off, where 0.45 was allowed and predicting none gives 0.61, and the values were 0.7 J/m² too high on average, perhaps because the measured faces were oxidised. Changes of metal on one crystal were 0.44 off, against 0.70, and changes of crystal 0.92, against 0.36. The angle was not scored, and the height and the barrier are unchecked. Only six of the listed crystals were compared, and no film of Sb, Bi or a compound.", "properties": {}}, "warnings": ["The film is perfectly ordered, and none of its elements is let gather at a face. Its contact angle is only formal."], "work_of_adhesion_J_per_m2": 2.18, "work_to_part_J_per_m2": 2.18, "work_to_part_before_sides_relax_J_per_m2": 3.05, "work_to_part_by_PET_MAD_J_per_m2": 1.75, "given_back_as_sides_relax_J_per_m2": {"film": 0.34, "ceramic": 0.54}, "contact_angle_degrees": 101, "metal_surface_energy_J_per_m2": 2.67, "ceramic_surface_energy_mean_of_both_faces_J_per_m2": 2.61, "first_layer_above_highest_ceramic_atom_angstrom": 2.01, "first_layer_to_nearest_ceramic_atom": {"Al–Al": {"least_angstrom": 2.66, "mean_angstrom": 2.78, "film_atoms": 7, "film_atoms_near_the_least": 6, "near_means_within_angstrom": 0.35}, "Al–N": {"least_angstrom": 1.96, "mean_angstrom": 2.6, "film_atoms": 7, "film_atoms_near_the_least": 3, "near_means_within_angstrom": 0.35}, "Co–Al": {"least_angstrom": 2.33, "mean_angstrom": 2.63, "film_atoms": 7, "film_atoms_near_the_least": 5, "near_means_within_angstrom": 0.35}, "Co–N": {"least_angstrom": 2.11, "mean_angstrom": 2.75, "film_atoms": 7, "film_atoms_near_the_least": 3, "near_means_within_angstrom": 0.35}}, "in_the_top_angstrom_of_a_cell_of_the_bare_face": "2 N and 2 Al", "area_angstrom2": 77.1, "film_principal_strains": [0.0509, -0.066], "angle_as_laid_between_film_shortest_in_plane_bond_and_face_shortest_repeat_degrees": 25.7, "k_mesh": [5, 2, 1], "electron_barrier_with_HSE06_edges_eV": 3.01, "ceramic_HSE06_gap_on_its_mesh_eV": 5.63, "barrier_range_over_the_middle_atoms_eV": 0.53, "barrier_definition": "The bulk's HSE06 conduction edge, lined up on the electrostatic potential at the slab's middle atoms, less the slab's r²SCAN+rVV10 Fermi level. The range is the span of those atoms' line-ups. That span is between single sites of a thin, relaxed slab, and isn't the mean's error. In 173 test designs the innermost atoms alone moved the mean by at most about 0.25 eV.", "bulk_HSE06_and_r2SCAN_edges_seconds_on_16_CPUs": 20, "crystals": ["CoAl is indexed in Pm-3m, with a = 2.818 Å, as DFT relaxed it. It started from the Materials Project's entry mp-284, which PET-MAD relaxed first."], "structure_relaxed_by_PET_MAD": {"cell_angstrom": [[0.0, 4.973, 0.0], [-15.515, 0.0, 0.0], [0.0, 0.0, 28.113]], "elements": ["Al", "Al", "Al", "Al", "Al", "N", "N", "N", "N", "N", "Al", "Al", "Al", "Al", "Al", "N", "N", "N", "N", "N", "Al", "Al", "Al", "Al", "Al", "N", "N", "N", "N", "N", "Al", "Al", "Al", "Al", "Al", "N", "N", "N", "N", "N", "Al", "Al", "Al", "Al", "Al", "N", "N", "N", "N", "N", "Al", "Al", "Al", "Al", "Al", "N", "N", "N", "N", "N", "Al", "Al", "Al", "Al", "Al", "N", "N", "N", "N", "N", "Al", "Al", "Al", "Al", "Al", "N", "N", "N", "N", "N", "Al", "Al", "Al", "Al", "Al", "Al", "Al", "Co", "Co", "Co", "Co", "Co", "Co", "Co", "Al", "Al", "Al", "Al", "Al", "Al", "Al", "Co", "Co", "Co", "Co", "Co", "Co", "Co", "Al", "Al", "Al", "Al", "Al", "Al", "Al", "Co", "Co", "Co", "Co", "Co", "Co", "Co", "Al", "Al", "Al", "Al", "Al", "Al", "Al", "Co", "Co", "Co", "Co", "Co", "Co", "Co"], "positions_angstrom": [[-12.412, 0.126, 5.695], [-9.308, 0.126, 5.695], [-6.206, 0.126, 5.695], [-3.103, 0.126, 5.695], [-15.514, 0.126, 5.695], [-12.412, 1.876, 5.5], [-9.309, 1.876, 5.5], [-6.206, 1.876, 5.5], [-3.103, 1.876, 5.5], [0.0, 1.876, 5.5], [-10.86, 2.459, 6.265], [-7.757, 2.459, 6.265], [-4.654, 2.459, 6.265], [-1.551, 2.459, 6.265], [-13.963, 2.459, 6.265], [-10.86, 4.358, 6.333], [-7.757, 4.358, 6.333], [-4.654, 4.358, 6.333], [-1.551, 4.358, 6.333], [-13.963, 4.358, 6.333], [-10.86, 0.015, 8.169], [-7.757, 0.015, 8.169], [-4.654, 0.015, 8.169], [-1.551, 0.015, 8.169], [-13.963, 0.015, 8.169], [-10.86, 1.901, 8.143], [-7.757, 1.901, 8.143], [-4.654, 1.901, 8.143], [-1.552, 1.901, 8.143], [-13.963, 1.901, 8.143], [-12.412, 2.483, 9.022], [-9.309, 2.483, 9.022], [-6.206, 2.483, 9.022], [-3.103, 2.483, 9.022], [0.0, 2.483, 9.022], [-12.412, 4.38, 9.022], [-9.309, 4.38, 9.022], [-6.206, 4.38, 9.022], [-3.103, 4.38, 9.022], [0.0, 4.38, 9.022], [-12.423, 4.977, 10.824], [-9.303, 4.979, 10.821], [-6.21, 4.974, 10.829], [-3.091, 4.971, 10.838], [-0.014, 4.97, 10.843], [-12.416, 1.898, 10.815], [-9.302, 1.902, 10.823], [-6.207, 1.896, 10.816], [-3.089, 1.895, 10.824], [-0.008, 1.895, 10.828], [-10.864, 2.498, 11.676], [-7.75, 2.493, 11.7], [-4.655, 2.488, 11.67], [-1.548, 2.478, 11.718], [-13.961, 2.49, 11.686], [-10.861, 4.389, 11.698], [-7.758, 4.39, 11.747], [-4.645, 4.379, 11.725], [-1.556, 4.38, 11.81], [-13.982, 4.383, 11.743], [-10.856, 4.992, 13.482], [-7.766, 4.97, 13.568], [-4.67, 4.971, 13.513], [-1.549, 4.943, 13.654], [-13.969, 4.978, 13.545], [-10.859, 1.898, 13.469], [-7.744, 1.892, 13.506], [-4.643, 1.876, 13.445], [-1.548, 1.872, 13.539], [-13.941, 1.884, 13.472], [-12.394, 2.511, 14.406], [-9.313, 2.548, 14.28], [-6.169, 2.439, 14.398], [-3.138, 2.511, 14.33], [-15.463, 2.42, 14.359], [-12.399, 4.417, 14.356], [-9.35, 4.391, 14.41], [-6.193, 4.35, 14.403], [-3.165, 4.4, 14.563], [0.022, 4.316, 14.571], [-12.183, 4.969, 16.227], [-25.545, 6.459, 16.665], [-14.442, 3.731, 16.516], [-18.847, 5.727, 16.455], [-16.666, 7.226, 16.703], [-21.13, 4.381, 16.296], [-23.224, 7.829, 16.711], [-14.455, 6.304, 16.625], [-12.232, 7.449, 16.752], [-16.554, 4.788, 16.559], [-21.033, 6.854, 16.695], [-18.8, 3.295, 16.524], [-23.312, 5.437, 16.672], [-25.307, 3.911, 16.397], [-13.323, 6.845, 18.662], [-11.068, 3.31, 18.577], [-15.509, 5.433, 18.589], [-19.94, 7.578, 18.606], [-17.73, 4.023, 18.57], [-22.161, 6.128, 18.62], [-24.392, 4.697, 18.594], [-13.281, 4.369, 18.559], [-11.107, 5.756, 18.626], [-15.516, 7.938, 18.648], [-19.954, 5.066, 18.559], [-17.756, 6.485, 18.607], [-22.146, 3.668, 18.628], [-24.398, 7.197, 18.659], [-12.194, 5.067, 20.621], [-25.492, 6.488, 20.621], [-14.41, 3.647, 20.621], [-18.843, 5.778, 20.621], [-16.626, 7.198, 20.621], [-21.059, 4.357, 20.621], [-23.275, 7.909, 20.621], [-14.41, 6.133, 20.621], [-12.194, 7.554, 20.621], [-16.626, 4.712, 20.621], [-21.059, 6.843, 20.621], [-18.843, 3.291, 20.621], [-23.275, 5.423, 20.621], [-25.492, 4.002, 20.621], [-13.302, 6.843, 22.613], [-11.085, 3.292, 22.613], [-15.518, 5.423, 22.613], [-19.951, 7.554, 22.613], [-17.734, 4.002, 22.613], [-22.167, 6.133, 22.613], [-24.384, 4.712, 22.613], [-13.302, 4.357, 22.613], [-11.085, 5.778, 22.613], [-15.518, 7.909, 22.613], [-19.951, 5.067, 22.613], [-17.734, 6.488, 22.613], [-22.167, 3.647, 22.613], [-24.384, 7.198, 22.613]]}, "structure_relaxed_by_DFT": {"cell_angstrom": [[0.0, 4.973, 0.0], [-15.515, 0.0, 0.0], [0.0, 0.0, 28.113]], "elements": ["Al", "Al", "Al", "Al", "Al", "N", "N", "N", "N", "N", "Al", "Al", "Al", "Al", "Al", "N", "N", "N", "N", "N", "Al", "Al", "Al", "Al", "Al", "N", "N", "N", "N", "N", "Al", "Al", "Al", "Al", "Al", "N", "N", "N", "N", "N", "Al", "Al", "Al", "Al", "Al", "N", "N", "N", "N", "N", "Al", "Al", "Al", "Al", "Al", "N", "N", "N", "N", "N", "Al", "Al", "Al", "Al", "Al", "N", "N", "N", "N", "N", "Al", "Al", "Al", "Al", "Al", "N", "N", "N", "N", "N", "Al", "Al", "Al", "Al", "Al", "Al", "Al", "Co", "Co", "Co", "Co", "Co", "Co", "Co", "Al", "Al", "Al", "Al", "Al", "Al", "Al", "Co", "Co", "Co", "Co", "Co", "Co", "Co", "Al", "Al", "Al", "Al", "Al", "Al", "Al", "Co", "Co", "Co", "Co", "Co", "Co", "Co", "Al", "Al", "Al", "Al", "Al", "Al", "Al", "Co", "Co", "Co", "Co", "Co", "Co", "Co"], "positions_angstrom": [[-12.412, 0.126, 5.695], [-9.308, 0.126, 5.695], [-6.206, 0.126, 5.695], [-3.103, 0.126, 5.695], [-15.514, 0.126, 5.695], [-12.412, 1.876, 5.5], [-9.309, 1.876, 5.5], [-6.206, 1.876, 5.5], [-3.103, 1.876, 5.5], [0.0, 1.876, 5.5], [-10.86, 2.459, 6.265], [-7.757, 2.459, 6.265], [-4.654, 2.459, 6.265], [-1.551, 2.459, 6.265], [-13.963, 2.459, 6.265], [-10.86, 4.358, 6.333], [-7.757, 4.358, 6.333], [-4.654, 4.358, 6.333], [-1.551, 4.358, 6.333], [-13.963, 4.358, 6.333], [-10.86, 0.015, 8.169], [-7.757, 0.015, 8.169], [-4.654, 0.015, 8.169], [-1.551, 0.015, 8.169], [-13.963, 0.015, 8.169], [-10.86, 1.901, 8.143], [-7.757, 1.901, 8.143], [-4.654, 1.901, 8.143], [-1.552, 1.901, 8.143], [-13.963, 1.901, 8.143], [-12.412, 2.483, 9.022], [-9.309, 2.483, 9.022], [-6.206, 2.483, 9.022], [-3.103, 2.483, 9.022], [0.0, 2.483, 9.022], [-12.412, 4.38, 9.022], [-9.309, 4.38, 9.022], [-6.206, 4.38, 9.022], [-3.103, 4.38, 9.022], [0.0, 4.38, 9.022], [-12.414, 4.974, 10.826], [-9.294, 4.978, 10.825], [-6.202, 4.971, 10.832], [-3.081, 4.967, 10.839], [-0.006, 4.966, 10.842], [-12.409, 1.896, 10.81], [-9.294, 1.902, 10.823], [-6.203, 1.894, 10.813], [-3.08, 1.891, 10.818], [-0.001, 1.89, 10.821], [-10.857, 2.494, 11.684], [-7.742, 2.49, 11.714], [-4.647, 2.48, 11.67], [-1.538, 2.47, 11.722], [-13.956, 2.481, 11.686], [-10.853, 4.387, 11.692], [-7.75, 4.389, 11.742], [-4.635, 4.372, 11.708], [-1.544, 4.372, 11.796], [-13.972, 4.374, 11.727], [-10.847, 4.991, 13.487], [-7.742, 4.967, 13.574], [-4.644, 4.956, 13.51], [-1.531, 4.925, 13.654], [-13.955, 4.966, 13.536], [-10.857, 1.9, 13.464], [-7.734, 1.891, 13.512], [-4.63, 1.86, 13.423], [-1.53, 1.855, 13.525], [-13.935, 1.87, 13.451], [-12.397, 2.499, 14.413], [-9.313, 2.542, 14.289], [-6.141, 2.43, 14.411], [-3.123, 2.477, 14.324], [-15.447, 2.403, 14.363], [-12.39, 4.408, 14.34], [-9.329, 4.389, 14.393], [-6.167, 4.338, 14.378], [-3.134, 4.364, 14.518], [0.044, 4.296, 14.548], [-12.168, 4.912, 16.22], [-25.595, 6.504, 16.681], [-14.505, 3.793, 16.491], [-18.903, 5.772, 16.506], [-16.691, 7.226, 16.713], [-21.187, 4.411, 16.282], [-23.239, 7.812, 16.723], [-14.443, 6.357, 16.618], [-12.324, 7.395, 16.743], [-16.622, 4.804, 16.578], [-21.075, 6.856, 16.691], [-18.827, 3.318, 16.494], [-23.369, 5.431, 16.69], [-25.328, 3.943, 16.401], [-13.361, 6.868, 18.693], [-11.111, 3.31, 18.546], [-15.545, 5.454, 18.582], [-19.974, 7.586, 18.592], [-17.767, 4.031, 18.569], [-22.198, 6.135, 18.622], [-24.424, 4.701, 18.609], [-13.32, 4.397, 18.534], [-11.134, 5.753, 18.622], [-15.546, 7.962, 18.626], [-19.99, 5.07, 18.561], [-17.787, 6.494, 18.616], [-22.183, 3.683, 18.624], [-24.43, 7.2, 18.656], [-12.224, 5.076, 20.625], [-25.522, 6.497, 20.625], [-14.44, 3.656, 20.625], [-18.873, 5.787, 20.625], [-16.657, 7.207, 20.625], [-21.09, 4.366, 20.625], [-23.306, 7.918, 20.625], [-14.441, 6.142, 20.625], [-12.224, 7.563, 20.625], [-16.657, 4.721, 20.625], [-21.09, 6.852, 20.625], [-18.873, 3.3, 20.625], [-23.306, 5.432, 20.625], [-25.522, 4.011, 20.625], [-13.332, 6.852, 22.617], [-11.116, 3.3, 22.617], [-15.549, 5.432, 22.617], [-19.982, 7.563, 22.617], [-17.765, 4.011, 22.617], [-22.198, 6.142, 22.617], [-24.414, 4.721, 22.617], [-13.332, 4.366, 22.617], [-11.116, 5.787, 22.617], [-15.549, 7.918, 22.617], [-19.982, 5.076, 22.617], [-17.765, 6.497, 22.617], [-22.198, 3.656, 22.617], [-24.414, 7.207, 22.617]]}, "run_times": ["search of a film's placings with PET-MAD (136 atoms): 117 s on 16 vCPUs (AMD EPYC).", "r²SCAN+rVV10 relaxation of a slab, 5 runs (56 to 136 atoms): 90 to 271 s each on 16 vCPUs (Intel Xeon).", "r²SCAN+rVV10 levels of a slab (136 atoms): 49 s on 16 vCPUs (AMD EPYC)."]}